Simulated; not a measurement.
{"formula": "K3LiNp2Se6", "space_group": "C2/m", "property": "magnetic ordering temperature, exchange couplings and magnons", "method": {"name": "r²SCAN linear response, with a classical Monte Carlo", "program": "The DFT code and UppASD 6.0.2", "known_error": "Our tests had too few crystals with such spins to give its error."}, "notes": ["These values belong to the calculated collinear order, which may well not be the real one, and another order would have others.", "The spins are turned slightly, with all the electrons free to relax, and the energy is mapped on E = −Σ J e·e over pairs of unit vectors, so a positive J favours parallel spins.", "The response is on a k-mesh of 32 points, with 252 empty bands and a smearing of 0.05 eV.", "The Curie–Weiss temperature is much rougher than an ordering temperature, and can have the wrong sign where couplings compete.", "With the same couplings, quantum spins S would have mean-field and Curie–Weiss temperatures (S + 1)/S times as large as these classical ones.", "The remaining notes are on the crystal's structure and ground state.", "A partly filled 5f shell has several states in r²SCAN, and a calculation can end in one that is up to 0.1 eV per atom above the lowest, with another gap and another ranking of the magnetic orders.", "The ground state's moments on neptunium are the spins alone, without the orbital moments that spin–orbit coupling brings. The real moments on neptunium, and their order, may be quite different, or they may vanish.", "r²SCAN puts the filled 5f levels of neptunium too high and the empty ones too low, so the real gap may be much wider than r²SCAN's.", "With spin–orbit coupling a gap in r²SCAN+rVV10 is usually too narrow, so it needn't be nearer the real one than the gap without.", "r²SCAN+rVV10 can choose the wrong magnetic order, or give one to a crystal that really has none."], "caution": "Some of these results are doubtful; see the notes after them.", "values": {"neel_temperature_K": null}, "structure": {"cell": {"a": 7.261, "b": 12.582, "c": 7.876, "beta": 107.76}, "sites": [["K", "2a", 0, 0, 0], ["K", "4g", 0, 0.3398, 0], ["Li", "2d", 0, 0.5, 0.5], ["Np", "4h", 0, 0.1673, 0.5], ["Se", "4i", 0.2242, 0, 0.703], ["Se", "8j", 0.2415, 0.3273, 0.7067]], "relaxed_in": "r²SCAN+rVV10", "starting_structure": "a calculated one from the Alexandria database"}, "ground_state": {"method": "r²SCAN+rVV10", "program": "dft", "energy_above_hull_meV_per_atom": 2, "magnetic_order": "antiferromagnetic"}, "notes_on_the_results": {"notes": ["Because of the f moments of Np, none of the figures below is given as a value.", "In this calculation it is an insulator. Its spins are Np 3.00 μB, with what they induce around them. Spin–orbit coupling is left out, and the functional describes the f moments of Np badly, so what follows may be far from the truth.", "The chief couplings in meV, each with the first atom's number of such neighbours and how their spins lie: Np–Np +2.53 (2 at 4.19 Å, half opposed), +2.43 (1 at 4.21 Å, opposed), +0.11 (6 at 7.26 Å, 67% opposed).", "All of one atom's couplings add up to: Np −2.77 meV. In such a sum each counts as positive where it favours this order. The model fades them out between 7 and 14 Å, and each sum is of the faded ones, though the chief couplings are given whole. Pairs that the crystal's symmetry relates have different couplings in this order, which no Heisenberg model on a rigid lattice would give. The couplings are therefore averaged, and then add up to: Np −2.71 meV. In the model, parallel spins lie 5.3 meV per spin below this order, with the structure held.", "Cooled in UppASD, the model ends in another collinear order, 5.4 meV per spin below this order. In that state the Np–Np pairs at 4.19 Å that are opposed in this order have a mean cosine of +1.00, and the Np–Np pairs at 4.21 Å that are opposed in this order have a mean cosine of +1.00. That is for the averaged couplings. With those that were calculated, a small turn lowers this order's energy markedly, so a canted state or another order may lie lower.", "In a classical Monte Carlo (UppASD) the cooled state orders at 15 K, against 31 K in mean field. That state isn't the collinear order that was calculated. Couplings from small turns may not hold so far from the calculated order, so they suggest only that turning some spins would lower it. In one direction its order has next to no stiffness, since its layers or chains are hardly coupled or since couplings cancel, and a lone layer or chain of such spins never quite orders. So the Monte Carlo's figure is only an estimate: the temperature at which the order spreads across the finite sample that was simulated, or across one of its layers. Whether and where the real crystal orders would depend on its anisotropy and on quantum fluctuations, which are left out. The Curie–Weiss temperature is +31 K for these classical spins.", "In our tests this response put near neighbours' couplings up to about 4 meV too far in favour of the order that it started from. With couplings as weak as these, that can decide whether the order is stable, and raise its temperature and its magnons' energies and speeds.", "The remaining notes are on the crystal's structure and ground state.", "The ground state's band edges weren't searched for again with spin–orbit coupling, so its gap with that may be too wide."]}, "run_times": {"this_property": ["r²SCAN single point (24 atoms, 32 k-points, spin-polarised, light settings): 1.8 min on 16 vCPUs (AMD EPYC).", "r²SCAN single point with exchange couplings (24 atoms, 32 k-points, spin-polarised): 19 min on 32 vCPUs (Intel Xeon).", "UppASD, classical Heisenberg Monte Carlo temperature scan with the model's ground state (4 spins and 120 couplings per cell, supercells of some thousands of spins): 58 s on 16 vCPUs (Intel Xeon).", "Together these used 11 vCPU-hours."]}}